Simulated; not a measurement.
{"formula": "CaMn4O8", "space_group": "C2/m", "property": "relaxed structure and formation energy", "method": {"name": "r²SCAN+U (U = 1.7 eV on Mn)", "program": "dft", "known_error": "On oxides and halides with a U in our tests, it missed measured formation enthalpies by 0.03 eV per atom and volumes by 1% on average. Its competing phases and elements may have used one too. Put on one zero, their energies agreed within 0.13 meV per atom in nine of ten, but about one magnetic run in fifty ended in another state."}, "notes": ["A learned potential took the relaxation's first steps, and DFT finished it. No distortion of lower symmetry was looked for, except any that an order of spins or orbitals brings, so the crystal may be unstable against one.", "The hull is built from a list of measured and predicted phases of these elements, in the same method. Most of those were relaxed by a learned potential and then loosely by DFT, which in a few left the potential's cell as it was.", "The energies of the metals with a U, and of O₂, F₂ and Cl₂, each have a shift that is fitted to measured formation enthalpies.", "A label such as Mn1 counts that element's sites, in the structure's order.", "The formation energy is relative to fcc Ca, Mn's fitted energy and O₂'s fitted energy.", "In our tests on oxides, the gap in r²SCAN with a U missed measured ones by 0.5 eV on average, and was about as often too wide as too narrow.", "r²SCAN+U can choose the wrong magnetic order, or give one to a crystal that really has none."], "caution": "Some of these results are doubtful; see the notes after them.", "structure": {"cell": {"a": 10.62, "b": 5.68, "c": 7.36, "beta": 130.17}, "sites": [["Ca", "2a", 0, 0, 0], ["Mn", "4h", 0, 0.2516, 0.5], ["Mn", "4i", 0.2616, 0, 0.5206], ["O", "4i", 0.0238, 0, 0.3476], ["O", "4i", 0.4859, 0, 0.6629], ["O", "8j", 0.2235, 0.2387, 0.306]], "relaxed_in": "r²SCAN+U (U = 1.7 eV on Mn)", "before_relaxation": {"source": "a calculated one from the Alexandria database", "space_group": "C2/m", "cell": {"a": 10.755, "b": 5.788, "c": 7.458, "beta": 130.52}, "sites": [["Ca", "2a", 0, 0, 0], ["Mn", "4h", 0, 0.2516, 0.5], ["Mn", "4i", 0.2623, 0, 0.5219], ["O", "4i", 0.0223, 0, 0.3454], ["O", "4i", 0.4888, 0, 0.6663], ["O", "8j", 0.2237, 0.2377, 0.3052]]}}, "values": {"formation_energy_eV_per_atom": -2.167, "energy_above_hull_meV_per_atom": 38, "band_gap_eV": 1.29, "gap_is_direct": false, "least_direct_gap_eV": 1.63, "density_g_per_cm3": 3.8, "volume_Å3_per_atom": 13.05, "magnetic_order": "ferromagnetic", "kind_of_order_is_decided_in_this_method": false, "net_moment_μB_per_formula_unit": 14.0, "dimensions_of_bonding": 3, "is_polar": false, "nearest_neighbours_Å": {"Mn–O": 1.88, "Ca–O": 2.38}, "neighbours": {"Ca": "6 O (4 at 2.38 and 2 at 2.40 Å)", "Mn1": "6 O (2 at 1.92, 2 at 1.93 and 2 at 2.29 Å) [MnO₆ octahedron, uneven bonds, angles 78 to 105°]", "Mn2": "6 O at 1.88 to 1.96 Å [MnO₆ octahedron, angles 83 to 103°]", "O1": "3 Mn (2 at 1.93 and 1 at 1.96 Å) and 1 Ca at 2.40 Å", "O2": "3 Mn (1 at 1.88 and 2 at 1.92 Å)", "O3": "3 Mn (1 at 1.90, 1 at 1.92 and 1 at 2.29 Å, the nearest two 97° apart) and 1 Ca at 2.38 Å"}, "shortest_distances_of_other_pairs_Å": {"Mn–Mn": 2.82, "Ca–Mn": 2.94}, "lowest_mixture_of_other_formulas": [{"formula": "Mn5O8", "space_group": "C2/m", "share_of_atoms": 0.5, "formation_energy_eV_per_atom": -1.976, "structure_is_from": "the Materials Project"}, {"formula": "Ca2Mn3O8", "space_group": "C2/m", "share_of_atoms": 0.5, "formation_energy_eV_per_atom": -2.432, "structure_is_from": "the Materials Project"}], "energy_above_that_mixture_meV_per_atom": 38}, "notes_on_the_results": {"notes": ["Through its 6 O, Ca shares faces with 2 Mn, and corners with 12 Mn. Through its 6 O, Mn1 shares edges with 6 Mn, and corners with 4 Ca. Through its 6 O, Mn2 shares a face with 1 Ca, edges with 6 Mn, and corners with 2 Ca.", "Another structure of this formula, one from the Materials Project in space group P-1, lies 6 meV per atom above the crystal.", "The magnetic order is undecided, since the lowest states are too close to rank with confidence.", "The gap depends on the order: in r²SCAN+U and on the same k-points, another state, with opposed spins and no net moment, has a gap that is 0.11 eV wider.", "Occupations of the d shells' natural orbitals, out of 1 for each spin, with U = 1.7 eV on Mn: Mn1, majority 1.00, 0.99 × 2, 0.98, 0.47 and minority 0.26, 0.14, 0.08, 0.06, 0.05; Mn2, majority 0.99 × 3, 0.51, 0.50 and minority 0.34, 0.30, 0.12 × 3.", "The electrons with a U may settle in several states, and this is the lowest that a search found in this cell.", "The band gap is indirect, from Γ to the zone-boundary point k = (1, 0, 0). Both edges of the gap belong to the majority spin. The least direct gap within one spin lies at a point near k = (0, 0.27, 0.5). Here k is in the reciprocal axes of the conventional cell."]}, "run_times": {"relaxation_and_ground_state": ["The learned potential PET-OMat, first guess at the structure, which DFT may not use (13 atoms): 13 s on 4 vCPUs (AMD EPYC).", "r²SCAN+U single point, 12 runs (13 atoms, spin-polarised): from 9 s (36 k-points, light settings) to 24 s (60 k-points, light settings) on 4 vCPUs (AMD EPYC), summing to 3.1 min.", "r²SCAN+U single point, 23 runs (spin-polarised): from 7 s (26 atoms, 30 k-points, light settings) to 38 s (26 atoms, 128 k-points) on 16 vCPUs (AMD EPYC), summing to 4.8 min.", "r²SCAN+U search for the lowest filling of the orbitals, 2 runs (13 atoms, spin-polarised, light settings): 11 s (18 k-points) and 13 s (16 k-points) on 4 vCPUs (AMD EPYC).", "r²SCAN+U relaxation, 4 runs (spin-polarised, 6 steps): from 13 s (13 atoms, 60 k-points) to 21 s (26 atoms, 32 k-points) on 16 vCPUs (AMD EPYC), summing to 72 s.", "r²SCAN+U single point with band energies, 3 runs (13 atoms, 256 k-points, spin-polarised): from 13 s (bands at 33 k-points) to 22 s (bands at 106 k-points) on 16 vCPUs (AMD EPYC), summing to 50 s.", "Together these used 2.1 vCPU-hours."]}}